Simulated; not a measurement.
{"material": "ZrO2 with Ce on 12.5% of the cation sites, with the dopants filling adjacent cation planes in turn, normal to the polar phase's b axis, stress-free", "wanted": "its permittivity, stiffness and piezoelectric constants", "series": ["ZrO2 with 4 Ce on cation sites, in a cell of 32 formula units, stress-free: the dopants' arrangement changes", "ZrO2 with 4 X on cation sites, in a cell of 32 formula units, with the dopants filling adjacent cation planes in turn, normal to the polar phase's b axis, stress-free: the element X changes", "ZrO2 with n Ce on cation sites, in a cell of 32 formula units, with the dopants filling adjacent cation planes in turn, normal to the polar phase's b axis, stress-free: the number n changes"], "method": "Plane-wave PAW DFT in our DFT code, at 0 K, in a neutral periodic cell of 32 formula units, Zr28Ce4O64, with a smooth cutoff centred at 570 eV (510 in HSE06). Structures were searched with the learned potential PET-MAD, and relaxed on the forces of r²SCAN+rVV10. The search for the tetragonal phase leans against forms in which Hf and Zr lose their eighth bond, so such a form can lie lower. The cell's edges are relaxed and its angles held, but for the monoclinic one. Values in r²SCAN, PBEsol, LDA and HSE06 are each relaxed again in that functional, on its own lattice. Gaps are between the last filled and the first empty level on four k-points that include Γ, after a search for lower electronic states. Optical permittivities and Born charges are by perturbation theory, on k-points that our DFT code refines. The ions' harmonic response, the stiffness and the Berry phases are by finite differences on the k-point (¼, ¼, ¼), and in HSE06 on those four points.", "definitions": "Permittivities are relative and at fixed strain, stiffnesses are at fixed field, and piezoelectric constants are the proper ones. All are those of one domain, with no part from moving walls, hopping defects or a change of phase. Axes 1, 2 and 3 are x, y and z, which lie along or near each cell's a, b and c. In the polar phase a is the long axis, and c points along the polarisation as counted from the fluorite structure. The tetragonal phase has a cell like the fluorite's, and its fourfold axis is that of its largest shift, which is usually a. d33f is along c, with the plane across it clamped. A mean is a third of the trace. The effective polar frequency is that at which one vibration with all the Born charges' strength would give the ions' part of the permittivity. The shifts are means along axis 3, for a field or a strain along it, and linearity is tested only there. Coordinations are Hoppe's effective ones.", "known_errors": ["Mean errors of r²SCAN+rVV10 against measurements at room temperature, with marks that were set beforehand: monoclinic and polar fluorites' static permittivity, 17% on 4 values (mark 25%); bulk yttria-stabilised zirconia's static permittivity, 21% on 4 values (mark 20%) and 44% on 1 change with doping, which misses; doped tetragonal and cubic films' static permittivity, 41% on 6 values (mark 25%), which misses; yttria-stabilised zirconia's optical permittivity, 9% on 1 value (mark 10%).", "For HfO2 and its alloys alone, the sizes were off by these amounts: static permittivity −31 to +145% (8 values).", "For ZrO2 and its alloys alone, the sizes were off by these amounts: static permittivity −11 to +27% (6 values); optical permittivity +9% (1 value).", "Laboratories differ by up to about half on these permittivities. Stiffnesses, piezoelectric constants, strained films and uncompensated vacancies weren't checked against measurements.", "Against denser k-meshes, in one or two doped cells, the semilocal permittivities, stiffnesses and e33 moved by 0.2% at most, and the shears' e by under 2%, but the one k-point splits tetragonal HfO2's two equal principal values by up to 6%.", "In 16 polar cells VASP, along our DFT code's patterns of shifts, differed on average by 2.9% in the ions' part of ε33, 3.7% in e33 and 0.6% in C33.", "In 3 doped hafnias, the standard deviation between two or three quasi-random arrangements was 0 to 2% in the monoclinic phase's mean static permittivity, 1 to 5% in the polar one's, 18 to 39% in the tetragonal one's and 7 to 43% in e33.", "In 5 doped zirconias, the standard deviation between two or three quasi-random arrangements was 0 to 1% in the monoclinic phase's mean static permittivity, 1 to 10% in the polar one's, 2 to 7% in the tetragonal one's and 3 to 32% in e33."], "phases": {"polar orthorhombic (Pca2₁)": {"mean_static_permittivity": {"r²SCAN+rVV10": 29.0, "r²SCAN": 29.7, "PBEsol": 30.5, "LDA": 28.8, "HSE06": 28.5}, "static_permittivity_11_22_33": {"r²SCAN+rVV10": [23.2, 29.2, 34.5], "r²SCAN": [23.7, 30.5, 34.8], "PBEsol": [24.7, 31.4, 35.6], "LDA": [23.2, 29.1, 34.1], "HSE06": [22.6, 29.2, 33.7]}, "mean_optical_permittivity": {"r²SCAN+rVV10": 5.3, "r²SCAN": 5.28, "PBEsol": 5.82, "LDA": 5.8, "HSE06": 4.8}, "e33_C_per_m2": {"r²SCAN+rVV10": -2.02, "r²SCAN": -1.7, "PBEsol": -1.73, "LDA": -1.81, "HSE06": -1.57}, "e31_C_per_m2": {"r²SCAN+rVV10": -1.41, "r²SCAN": -1.73, "PBEsol": -1.1, "LDA": -0.5, "HSE06": -1.81}, "e32_C_per_m2": {"r²SCAN+rVV10": -1.75, "r²SCAN": -1.71, "PBEsol": -1.5, "LDA": -1.32, "HSE06": -1.63}, "e15_C_per_m2": {"r²SCAN+rVV10": -0.17, "r²SCAN": -0.23, "PBEsol": -0.15, "LDA": -0.05, "HSE06": -0.27}, "e24_C_per_m2": {"r²SCAN+rVV10": 0.75, "r²SCAN": 0.74, "PBEsol": 0.79, "LDA": 0.8, "HSE06": 0.66}, "d33_pm_per_V": {"r²SCAN+rVV10": -4.3, "r²SCAN": -2.9, "PBEsol": -3.7, "LDA": -4.4, "HSE06": -2.3}, "d31_pm_per_V": {"r²SCAN+rVV10": -1.4, "r²SCAN": -3.4, "PBEsol": -0.8, "LDA": 1.4, "HSE06": -4.0}, "d32_pm_per_V": {"r²SCAN+rVV10": -2.5, "r²SCAN": -2.3, "PBEsol": -2.3, "LDA": -2.2, "HSE06": -2.0}, "d15_pm_per_V": {"r²SCAN+rVV10": -2.1, "r²SCAN": -3.1, "PBEsol": -2.0, "LDA": -0.6, "HSE06": -3.8}, "d24_pm_per_V": {"r²SCAN+rVV10": 9.7, "r²SCAN": 9.6, "PBEsol": 10.9, "LDA": 10.4, "HSE06": 8.3}, "d33f_pm_per_V": {"r²SCAN+rVV10": -5.63, "r²SCAN": -4.63, "PBEsol": -4.81, "LDA": -4.74, "HSE06": -4.03}, "C11_C22_C33_GPa": {"r²SCAN+rVV10": [348, 380, 370], "r²SCAN": [324, 378, 375], "PBEsol": [338, 371, 367], "LDA": [373, 393, 388], "HSE06": [318, 397, 395]}, "C23_C13_C12_GPa": {"r²SCAN+rVV10": [133, 117, 141], "r²SCAN": [132, 107, 129], "PBEsol": [135, 120, 140], "LDA": [146, 141, 159], "HSE06": [137, 103, 127]}, "C44_C55_C66_GPa": {"r²SCAN+rVV10": [79, 79, 109], "r²SCAN": [77, 72, 103], "PBEsol": [74, 73, 103], "LDA": [78, 81, 111], "HSE06": [80, 70, 104]}, "Hill_bulk_and_shear_moduli_GPa": {"r²SCAN+rVV10": [209, 98], "r²SCAN": [201, 96], "PBEsol": [207, 93], "LDA": [227, 99], "HSE06": [203, 98]}, "gap_eV": {"r²SCAN+rVV10": 2.34, "r²SCAN": 2.3, "PBEsol": 2.06, "LDA": 2.12, "HSE06": 4.02}, "lattice_constants_A": {"r²SCAN+rVV10": [5.302, 5.115, 5.142], "r²SCAN": [5.319, 5.127, 5.156], "PBEsol": [5.285, 5.104, 5.13], "LDA": [5.237, 5.07, 5.094], "HSE06": [5.301, 5.108, 5.138]}, "what_explains_them_in_r²SCAN+rVV10": {"volume_per_cation_site_A3": 34.87, "density_g_per_cm3": 6.159, "by_element": {"Ce": {"coordination": 6.9, "bond_A": 2.28, "bader_charge_e": 2.42, "mean_born_charge_e": 5.53, "shift_against_O_pm_per_MV_per_cm": 1.61, "shift_against_O_pm_per_percent_of_strain": -2.12}, "Zr": {"coordination": 6.7, "bond_A": 2.149, "bader_charge_e": 2.69, "mean_born_charge_e": 5.44, "shift_against_O_pm_per_MV_per_cm": 1.21, "shift_against_O_pm_per_percent_of_strain": -1.33}, "O": {"coordination": 3.4, "bond_A": 2.161, "bader_charge_e": -1.33, "mean_born_charge_e": -2.73}}, "largest_shear_stress_that_the_held_shape_leaves_GPa": 1.0, "anions'_mean_polar_shift_A": 0.257, "effective_polar_frequency_per_cm": 280, "ions'_part_of_the_permittivity_33": {"linear": 29.2, "between fields of ±1 MV/cm": 29.3}, "with_the_ions_clamped": {"e33_C_per_m2": 0.64, "C33_GPa": 415}, "ions'_part_of_e33_C_per_m2": {"linear": -2.66, "between strains of ±0.5%": -2.67}}}, "tetragonal (P4₂/nmc)": {"mean_static_permittivity": {"r²SCAN+rVV10": 47.0, "r²SCAN": 55.0, "PBEsol": 49.0, "LDA": 38.9, "HSE06": 51.9}, "static_permittivity's_principal_values": {"r²SCAN+rVV10": [20.7, 57.0, 63.2], "r²SCAN": [20.6, 69.1, 75.4], "PBEsol": [22.5, 58.4, 66.3], "LDA": [23.1, 43.7, 49.8], "HSE06": [20.5, 64.9, 70.3]}, "mean_optical_permittivity": {"r²SCAN+rVV10": 5.35, "r²SCAN": 5.32, "PBEsol": 5.89, "LDA": 5.89, "HSE06": 4.86}, "Hill_bulk_and_shear_moduli_GPa": {"r²SCAN+rVV10": [189, 73]}, "gap_eV": {"r²SCAN+rVV10": 2.62, "r²SCAN": 2.57, "PBEsol": 2.34, "LDA": 2.4, "HSE06": 4.21}, "lattice_constants_A": {"r²SCAN+rVV10": [5.232, 5.128, 5.131], "r²SCAN": [5.26, 5.139, 5.142], "PBEsol": [5.205, 5.113, 5.118], "LDA": [5.139, 5.076, 5.08], "HSE06": [5.235, 5.118, 5.121]}, "share_of_Hf_and_Zr_with_eight_bonds_of_those_that_vacancies_allow": {"r²SCAN+rVV10": 1.0, "r²SCAN": 1.0, "PBEsol": 1.0, "LDA": 1.0, "HSE06": 1.0}, "what_explains_them_in_r²SCAN+rVV10": {"volume_per_cation_site_A3": 34.42, "density_g_per_cm3": 6.24, "by_element": {"Ce": {"coordination": 7.8, "bond_A": 2.303, "bader_charge_e": 2.42, "mean_born_charge_e": 5.42, "shift_against_O_pm_per_MV_per_cm": 1.33}, "Zr": {"coordination": 6.6, "bond_A": 2.157, "bader_charge_e": 2.69, "mean_born_charge_e": 5.51, "shift_against_O_pm_per_MV_per_cm": 2.17}, "O": {"coordination": 3.4, "bond_A": 2.175, "bader_charge_e": -1.33, "mean_born_charge_e": -2.75}}, "anions'_mean_tetragonal_shift_along_a_b_c_A": [0.25, 0.0, 0.06], "effective_polar_frequency_per_cm": 213, "ions'_part_of_the_permittivity_33": {"linear": 51.5, "between fields of ±1 MV/cm": 51.5}}}, "monoclinic (P2₁/c)": {"mean_static_permittivity": {"r²SCAN+rVV10": 21.8, "PBEsol": 22.6, "LDA": 21.3, "HSE06": 21.5}, "static_permittivity's_principal_values": {"r²SCAN+rVV10": [18.4, 22.6, 24.3], "PBEsol": [19.1, 23.3, 25.4], "LDA": [18.0, 22.0, 24.0], "HSE06": [19.3, 21.5, 23.8]}, "mean_optical_permittivity": {"r²SCAN+rVV10": 5.14, "PBEsol": 5.58, "LDA": 5.6, "HSE06": 4.63}, "Hill_bulk_and_shear_moduli_GPa": {"r²SCAN+rVV10": [146, 86]}, "gap_eV": {"r²SCAN+rVV10": 2.4, "PBEsol": 2.16, "LDA": 2.19, "HSE06": 4.11}, "lattice_constants_A": {"r²SCAN+rVV10": [5.304, 5.179, 5.278], "PBEsol": [5.329, 5.187, 5.25], "LDA": [5.258, 5.14, 5.224], "HSE06": [5.382, 5.203, 5.201]}, "no_value": {"r²SCAN": "It distorted past our own limits for counting it as that phase. It ended 0.20 Å rms from the pure monoclinic phase, with 3 atoms over 0.7 Å from its sites, and 26% of the way to the tetragonal phase."}, "what_explains_them_in_r²SCAN+rVV10": {"angles_deg": [90.0, 90.0, 98.5], "volume_per_cation_site_A3": 35.84, "density_g_per_cm3": 5.992, "by_element": {"Ce": {"coordination": 6.7, "bond_A": 2.263, "bader_charge_e": 2.4, "mean_born_charge_e": 5.53, "shift_against_O_pm_per_MV_per_cm": 0.68}, "Zr": {"coordination": 6.7, "bond_A": 2.148, "bader_charge_e": 2.68, "mean_born_charge_e": 5.37, "shift_against_O_pm_per_MV_per_cm": 0.62}, "O": {"coordination": 3.4, "bond_A": 2.16, "bader_charge_e": -1.32, "mean_born_charge_e": -2.69}}, "effective_polar_frequency_per_cm": 330, "ions'_part_of_the_permittivity_33": {"linear": 17.3, "between fields of ±1 MV/cm": 17.3}}}}, "changes": {"from": "ZrO2 with Ce on 12.5% of the cation sites, stress-free", "the polar phase's mean static permittivity": {"r²SCAN+rVV10": 1.1, "r²SCAN": 0.9, "PBEsol": 1.0, "LDA": 1.0, "HSE06": 0.8, "methods_agree_on_the_sign": "yes"}, "the polar phase's e33, in C/m²": {"r²SCAN+rVV10": -0.18, "r²SCAN": -0.11, "PBEsol": -0.06, "LDA": 0.09, "HSE06": -0.08, "methods_agree_on_the_sign": "no"}, "the polar phase's d33 with its plane clamped, in pm/V": {"r²SCAN+rVV10": -0.59, "r²SCAN": -0.33, "PBEsol": -0.14, "LDA": 0.34, "HSE06": -0.19, "methods_agree_on_the_sign": "no"}, "the tetragonal phase's mean static permittivity": {"r²SCAN+rVV10": 0.8, "r²SCAN": 0.3, "PBEsol": 1.3, "LDA": 1.4, "HSE06": 0.8, "methods_agree_on_the_sign": "too close to tell"}, "the monoclinic phase's mean static permittivity": {"r²SCAN+rVV10": 0.3, "PBEsol": 0.3, "LDA": 0.3, "HSE06": 0.7, "methods_agree_on_the_sign": "yes"}}, "r²SCAN+rVV10_structure_of_the_polar_phase": {"cell_A": [[10.604, 0.0, 0.0], [0.0, 10.231, 0.0], [0.0, 0.0, 10.285]], "fractional_positions": {"Ce": "0.9962 0.9980 0.9886; 0.9899 0.9981 0.4981; 0.7561 0.9979 0.2415; 0.2597 0.9993 0.2444", "Zr": "0.0136 0.7517 0.7450; 0.0117 0.7520 0.2468; 0.9836 0.4897 0.0018; 0.9828 0.4923 0.5020; 0.0151 0.2633 0.7535; 0.0174 0.2673 0.2568; 0.7616 0.9890 0.7481; 0.7365 0.7526 0.9974; 0.7352 0.7580 0.4987; 0.7648 0.4911 0.7502; 0.7639 0.4914 0.2513; 0.7312 0.2611 0.9990; 0.7320 0.2616 0.5045; 0.4880 0.9880 0.9971; 0.4838 0.9905 0.5031; 0.5152 0.7560 0.7486; 0.5129 0.7543 0.2502; 0.4855 0.4900 0.0014; 0.4847 0.4927 0.5025; 0.5149 0.2546 0.7508; 0.5155 0.2615 0.2548; 0.2667 0.9887 0.7515; 0.2374 0.7488 0.9965; 0.2370 0.7546 0.4973; 0.2681 0.4908 0.7525; 0.2659 0.4913 0.2533; 0.2366 0.2613 0.0036; 0.2365 0.2624 0.5094", "O": "0.8635 0.8533 0.8692; 0.8788 0.8503 0.6264; 0.8665 0.8488 0.3733; 0.8809 0.8471 0.1206; 0.9325 0.5877 0.8215; 0.8159 0.5898 0.5715; 0.9324 0.5864 0.3200; 0.8163 0.5861 0.0704; 0.8635 0.3557 0.8756; 0.8854 0.3578 0.6269; 0.8633 0.3588 0.3782; 0.8862 0.3550 0.1262; 0.9265 0.0926 0.8021; 0.8091 0.0936 0.5711; 0.9272 0.1013 0.3155; 0.8266 0.1004 0.0580; 0.6155 0.8892 0.8703; 0.6337 0.8921 0.6221; 0.6083 0.8868 0.3763; 0.6291 0.8813 0.1159; 0.6820 0.6548 0.8209; 0.5679 0.6567 0.5731; 0.6825 0.6574 0.3201; 0.5691 0.6504 0.0731; 0.6137 0.3907 0.8762; 0.6338 0.3930 0.6278; 0.6136 0.3988 0.3771; 0.6339 0.3899 0.1268; 0.6774 0.1549 0.8274; 0.5657 0.1581 0.5768; 0.6768 0.1695 0.3330; 0.5797 0.1456 0.0874; 0.3661 0.8541 0.8734; 0.3871 0.8568 0.6257; 0.3679 0.8519 0.3772; 0.3879 0.8527 0.1196; 0.4327 0.5913 0.8253; 0.3182 0.5911 0.5749; 0.4317 0.5900 0.3242; 0.3186 0.5869 0.0737; 0.3649 0.3536 0.8743; 0.3865 0.3580 0.6266; 0.3640 0.3569 0.3767; 0.3862 0.3545 0.1256; 0.4318 0.0888 0.8205; 0.3173 0.0925 0.5791; 0.4334 0.0978 0.3314; 0.3325 0.0966 0.0626; 0.1211 0.8791 0.8656; 0.1426 0.8845 0.6252; 0.1140 0.8788 0.3708; 0.1368 0.8757 0.1191; 0.1807 0.6494 0.8230; 0.0659 0.6572 0.5698; 0.1820 0.6527 0.3219; 0.0676 0.6509 0.0703; 0.1163 0.3879 0.8812; 0.1350 0.3979 0.6312; 0.1168 0.3961 0.3813; 0.1351 0.3937 0.1296; 0.1704 0.1438 0.8443; 0.0759 0.1671 0.5904; 0.1677 0.1567 0.3520; 0.0932 0.1521 0.1041"}}, "run_times": ["one phase's search with PET-MAD, and its r²SCAN+rVV10 relaxations in our DFT code, 6 runs (96 atoms): 164 to 645 s each on 8 vCPUs (AMD EPYC, Intel Xeon).", "r²SCAN+rVV10 relaxations and responses to fields and strains, for 3 phases, in our DFT code (96 atoms): 4,417 s on 16 vCPUs (Intel Xeon).", "the phases relaxed again in r²SCAN, in our DFT code, with steps from PET-MAD (96 atoms): 544 s on 8 vCPUs (Intel Xeon).", "r²SCAN relaxations and responses to fields and strains, for 2 phases, in our DFT code (96 atoms): 2,678 s on 16 vCPUs (AMD EPYC 9755).", "the phases relaxed again in PBEsol, in our DFT code, with steps from PET-MAD (96 atoms): 150 s on 8 vCPUs (AMD EPYC).", "PBEsol relaxations and responses to fields and strains, for 3 phases, in our DFT code (96 atoms): 1,431 s on 16 vCPUs (AMD EPYC).", "the phases relaxed again in LDA, in our DFT code, with steps from PET-MAD (96 atoms): 140 s on 8 vCPUs (AMD EPYC).", "LDA relaxations and responses to fields and strains, for 3 phases, in our DFT code (96 atoms): 2,351 s on 16 vCPUs (AMD EPYC).", "HSE06 relaxations and responses to fields and strains, for 3 phases, in our DFT code (96 atoms): 22,194 s on 16 vCPUs (Intel Xeon 6975P-C)."]}